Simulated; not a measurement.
{"formula": "NiRhIr4", "space_group": "P4/mmm", "property": "Bader charges", "method": {"name": "r²SCAN, with Bader's analysis of the density", "program": "our DFT code", "known_error": "In our tests on over 100 crystals, our DFT code's and VASP's mean charges of an element differed by 0.01 e in the median, and by about 0.3 e at most, in perchlorates, where our DFT code's match a calculation with all the electrons."}, "notes": ["Sites are numbered by element in the order of the structure's list, and are given only where an element's atoms differ by 0.05 e or more.", "A Bader charge is not an oxidation state: in a salt it's usually smaller, and in an alloy it also counts how the atoms share the space.", "Our own script averages the atoms' charges, and gives any maximum of the density on a bond between two like atoms of a non-metal or metalloid to those atoms.", "Electrons between the atoms, as in an electride, count as an atom's unless the density has a maximum there.", "The values leave out spin–orbit coupling."], "structure": {"cell": {"a": 2.701, "c": 11.131}, "sites": [["Ni", "1a", 0, 0, 0], ["Rh", "1d", 0.5, 0.5, 0.5], ["Ir", "2g", 0, 0, 0.3258], ["Ir", "2h", 0.5, 0.5, 0.157]], "relaxed_in": "r²SCAN", "starting_structure": "a calculated one from the Alexandria database"}, "values": {"mean_charges_e": {"Ni": 0.28, "Rh": 0.08, "Ir": -0.09}, "charges_of_unlike_sites_e": {"Ir1": -0.04, "Ir2": -0.14}, "mean_basin_volumes_Å3": {"Ni": 9.7, "Rh": 13.2, "Ir": 14.6}}, "ground_state": {"method": "r²SCAN", "program": "our DFT code", "energy_above_hull_meV_per_atom": 30, "magnetic_order": "none"}, "run_times": {"this_property": ["Our DFT code, r²SCAN single point with Bader charges (6 atoms, 1,014 k-points): 17 s on 4 vCPUs (AMD EPYC)."]}}